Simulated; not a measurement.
{"formula": "Sr2PtAuAl4", "space_group": "Amm2", "property": "optical response and colour of a metal", "method": {"name": "r²SCAN", "program": "dft", "known_error": "In our tests on 21 metals, its reflectance near 633 nm missed the measured one by 4 percentage points in the median, but by 19 to 28 in copper, TiN and AuAl₂, and in an earlier test by 38 in VN."}, "notes": ["The spectrum is that of independent particles, without local fields or spin–orbit coupling. The free electrons' damping isn't calculated, but taken as 0.1 eV. The transitions between bands are smeared by 0.1 eV, and their lifetimes, which would smooth peaks and dips, are left out.", "A reflectance is a flat surface's at normal incidence, and the colour is that of its mirror reflection in daylight. They and ε are means over polarisations. The film is free-standing and has that mean ε, and the sunlight is AM1.5G. The sphere is far smaller than the wavelength, and a value for a range is a mean over photon energy.", "The lowest plasmon is taken as the first energy at which ε₁ rises through zero with an ε₂ under 2, or under 5 if that zero is sharp. The strongest peak of energy loss can lie far higher. Over 8 eV ε₁ often grazes zero, so the plasmon can be many eV wide, and another zero could have counted. Its energy hasn't been tested against measurement."], "values": {"unscreened_plasma_energy_of_free_electrons_eV": 4.35, "least_unscreened_plasma_energy_over_polarisations_eV": 3.6, "polarisation_of_plasmon_and_onset": "along b", "lowest_plasmon_eV": 12.87, "interband_onset_eV": null, "reflectance_percent": {"450 nm": 43, "550 nm": 45, "633 nm": 53, "650 nm": 55}, "permittivity_at_633_nm": {"ε1": -3.8, "ε2": 12}, "interband_ε2": {"0.5 eV": 49, "0.75 eV": 35, "1 eV": 21, "1.25 eV": 17, "1.5 eV": 17, "2 eV": 11, "3 eV": 10, "5 eV": 4.9}, "plasmonic_quality_−ε1/ε2_at_633_nm": 0.32, "colour_CIELAB": {"L*": 74, "a*": 4, "b*": 3, "C*": 5}, "sunlight_absorbed_by_an_opaque_piece_percent": 43, "daylight_through_a_10_nm_film_percent": 39, "width_of_hyperbolic_range_eV": 0.0, "absorption_of_a_small_sphere_in_water_um2_per_um3": {"400 to 700 nm": 23, "700 to 1350 nm": 7.3}, "mean_interband_ε2_from_800_to_2500_nm": 26}, "structure": {"cell": {"a": 7.359, "b": 4.255, "c": 11.594}, "sites": [["Sr", "2a", 0, 0, 0], ["Sr", "2b", 0.5, 0, 0.1], ["Pt", "2a", 0, 0, 0.2695], ["Au", "2b", 0.5, 0, 0.8268], ["Al", "4c", 0.1838, 0, 0.7259], ["Al", "4c", 0.3042, 0, 0.373]], "relaxed_in": "r²SCAN", "starting_structure": "a calculated one from the Open Quantum Materials Database"}, "ground_state": {"method": "r²SCAN", "program": "dft", "energy_above_hull_meV_per_atom": 19, "magnetic_order": "none"}, "notes_on_the_results": {"notes": ["The free electrons' plasma energy is 4.35 eV (4.4 along a, 4.9 along b and 3.6 along c). The plasmon is given for light polarised along b, where the crystal conducts best. That polarisation's ε₁ first rises through zero at 2.40 eV, but with an ε₂ of 9.1 that is too damped to count as a plasmon. The lowest zero that is sharp, or has little loss, is the plasmon at 12.87 eV.", "For light polarised along b, the ε₂ of the transitions between bands is already over 1 at 0.3 eV, the lowest energy that is looked at, so no onset is given. A clear window, in which it stays under 1 just above the plasmon, is looked for only where the plasmon lies under 5 eV.", "At 633 nm, depending on the polarisation, it reflects 50% along a, 56% along b and 53% along c, a contrast of 6 points.", "The absorption of a small sphere of it in water has no strong, clear peak between 0.5 and 5 eV, but rises to 96 μm² per μm³ by 5 eV. The sphere's plasmon needs ε₁ near −3.5 and a small ε₂.", "From 4.29 eV to 5.24 eV, ε₁ is negative for one polarisation and positive for another, and that is the widest of several such stretches. But to count as hyperbolic it has to be larger in size than ε₂ in both, and no such range is 0.05 eV wide. Within that stretch it comes nearest at 4.88 eV, where ε is −3.2 + 3.6i along a, −2.6 + 5.9i along b and 1.6 + 4.9i along c."]}, "run_times": {"this_property": ["r²SCAN single point with independent-particle optics (8 atoms, 320 k-points, 80-point k-mesh for the optics, 103 bands, k·p interpolation between the k-points): 71 s on 4 vCPUs (AMD EPYC)."]}}